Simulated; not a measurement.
{"step": "NHN* → N2* + H*", "face": "Ni(111)", "about": "Part of a network of reactions for the thermal atomic layer deposition of Ni on itself. The slab was cut from the crystal at rev-vdW-DF2's lattice (a = 3.497 Å), and is 6.1 Å thick, with its lowest 50% of atoms held. It's a magnet in rev-vdW-DF2, with up to 0.7 μB on an atom, and the learned potentials that proposed its structures take no spin. In rev-vdW-DF2's tests of this slab with Cl, CO and an adatom, a finer k-mesh than the energies' moved an energy of adsorption by up to 0.01 eV (0.8%), a wider cell (where the site was the same) by 0.007 eV (0.4%), and more held layers by 0.01 eV (0.6%), where the percentages are of those energies' mean size. r²SCAN+rVV10 makes the clean slab a stronger magnet than rev-vdW-DF2 does (0.81 μB an atom against 0.65), and can stand apart on it: counted from CH₄ and H₂, it puts a C atom 0.48 eV higher, against at most 0.13 on the pure metals without spin.", "method": "Plane-wave PAW DFT in our DFT code. rev-vdW-DF2 made the structures and vibrations, from starts that learned potentials proposed, and r²SCAN+rVV10, optB88-vdW and RPBE are single points on those structures. optB88-vdW is close kin to rev-vdW-DF2, so their agreement shows little, and RPBE has no dispersion, so it binds large fragments too weakly. A star marks what is adsorbed. Each fragment is alone in its cell on a clean face, where a film that grows is crowded and rough. Energies are electronic, with no zero-point energy unless they say so. The slab is Ni64, with its lowest 32 atoms held, in a cell of 0.85 nm² by 22.5 Å, with a dipole correction. Its k-mesh is 2×2 shifted for structures and 3×3 shifted for energies, which are extrapolated from a Gaussian smearing of 0.2 eV. Each energy had a search for lower electronic states. rev-vdW-DF2's also tested for a magnet, and the other methods have spin only where it found one. Wavenumbers are with the slab held still, so by the reduced mass the stretch of a bond to one of its atoms is too low, by up to about half where that atom is much the lighter. Reactants and products are each at their lowest found, and apart, from runs that aren't among those timed here. Atoms count as bonded within 1.22 times the sum of their covalent radii plus 0.1 Å, and hollows of different stacking aren't told apart.", "search": "The learned potential PET-MAD began 18 scans and 40 guesses with the bonds half made, and refined the lowest, which it also tried at 24 other places. Another learned potential climbed from 32 copies of the lowest tops. DFT tried 3 of the lowest paths, and a lower one may exist. Moves between sites and conformers are taken to be faster than the step. One calculator jumped between all these structures, which is the likely cause of any warning on its trajectory's energy.", "known_errors": ["Against 15 barriers of small molecules on Ru, Rh, Ir and NiAl, derived from measurements (three are those of functionals that match molecular beams, one of them RPBE), the mean absolute error was 0.41 eV (46% of the mean size) in rev-vdW-DF2, 0.50 (55%) in r²SCAN+rVV10, 0.35 (39%) in optB88-vdW and 0.16 (18%) in RPBE. On average rev-vdW-DF2 put the 7 from the gas 0.56 eV (77%) too low, the 5 splittings on the surface 0.29 eV (31%) too low and the 3 recombinations 0.28 eV (22%) too high. In rev-vdW-DF2, 29 differences between them of over 0.2 eV (0.87 on average) were 58% off, and 86% had the right sign. So rev-vdW-DF2 missed our pass mark (0.2 eV and 25%, with differences under 50% off and 85% right in sign). RPBE met it. Trends between faces are barely tested. No measured case had a halogen, a precursor or a large ligand, or was on Mo or a silicide.", "A random 162 steps were searched again on PET-MAD alone, about three times as hard and from another seed. In rev-vdW-DF2 its top was over 0.1 eV lower (about 14% of a typical barrier) in 24, and that much higher in 11. Only 10 of the lower ones were converged saddles that lead to the products, and those were at most 0.5 eV lower.", "As a test of the program alone, VASP made r²SCAN+rVV10 single points on the same structures for 1099 steps of smaller fragments without spin. Its barriers differed from our DFT code's by a mean 0.004 eV (0.6% of their mean size), and by at most 0.03."], "outcome": "The top is a saddle that was converged on DFT's forces, with a negative curvature along its mode. DFT relaxations from its two sides gave the structures before and after it. Those could stop at 0.05 eV/Å, so either may be a shelf and no true minimum.", "top_above_the_reactants_eV": {"rev-vdW-DF2": 0.7, "r²SCAN+rVV10": 0.62, "optB88-vdW": 0.74, "RPBE": 0.84, "range": "0.22 eV, 30% of their mean size (0.12 eV without RPBE)"}, "reaction_energy_eV": {"rev-vdW-DF2": -1.1, "r²SCAN+rVV10": -1.26, "optB88-vdW": -1.14, "RPBE": -1.27, "range": "0.17 eV, 14% of their mean size (0.16 eV without RPBE)", "signs": "agree"}, "rates": {"about": "By transition-state theory, at kT/h over the highest in free energy of the top and the two sides, with no tunnelling, diffusion or count of equivalent paths. Where two fragments meet, a constant is per site, and is to be multiplied by both coverages. The adsorbate's atoms vibrate harmonically on a rigid slab, with imaginary modes and those under 50 cm⁻¹ raised to that, which understates the entropy of what is loosely bound.", "°C": [200, 300, 400], "forward": {"rev-vdW-DF2_zero_point_change_to_the_top_eV": -0.19, "rev-vdW-DF2_prefactor_over_the_top_at_300_°C_per_s": "6.4e+12", "log10_rate_constant_per_s": {"rev-vdW-DF2": [7.2, 8.3, 9.0], "r²SCAN+rVV10": [8.1, 9.0, 9.6], "optB88-vdW": [6.8, 7.9, 8.7], "RPBE": [5.7, 7.0, 7.9], "range": [2.4, 2.0, 1.7], "range_without_RPBE": [1.3, 1.1, 0.9]}}, "backward": {"rev-vdW-DF2_zero_point_change_to_the_top_eV": -0.11, "rev-vdW-DF2_prefactor_over_the_top_at_300_°C_per_s": "2.6e+12", "log10_rate_constant_per_s": {"rev-vdW-DF2": [-5.7, -2.4, -0.2], "r²SCAN+rVV10": [-6.5, -3.2, -0.8], "optB88-vdW": [-6.5, -3.2, -0.8], "RPBE": [-9.0, -5.2, -2.6], "range": [3.3, 2.8, 2.4], "range_without_RPBE": [0.8, 0.8, 0.6]}}}, "in_rev-vdW-DF2": {"apart": {"NHN*": "N to 3 Ni", "H*": "H to 3 Ni", "N2*": "N to 1 Ni"}, "along_the_path": {"before": {"eV_against_the_top_on_the_structures_mesh": -0.65, "parting_N2–H3_Å": 1.04, "bonded": "N to 3 Ni; N to 1 Ni"}, "top": {"eV_against_the_top_on_the_structures_mesh": 0.0, "parting_N2–H3_Å": 1.32, "bonded": "N to 3 Ni; N to 1 Ni; H to 1 Ni"}, "after": {"eV_against_the_top_on_the_structures_mesh": -1.49, "parting_N2–H3_Å": 3.62, "bonded": "N to 2 Ni; H to 3 Ni"}}, "at_the_top": {"bonds_to_the_slab_Å": {"N1–Ni(s)": [1.87, 1.88, 2.08], "N2–Ni(s)": [2.09], "H3–Ni(s)": [1.77]}, "own_bonds_Å": {"N1–N2": 1.23, "N2–H3": 1.32}, "bader_charge_e": -0.57, "bader_charges_e": {"N1": -0.46, "N2": -0.26, "H3": 0.14}, "work_function_eV": {"clean": 5.33, "with_it": 5.39}, "d_band_centre_of_the_bonded_atoms_when_clean_eV": -1.46, "moment_of_the_cell_μB": {"clean": 41.45, "with_it": 39.95}, "largest_move_of_a_slab_atom_Å": 0.13, "wavenumbers_cm-1": "1189i 145 176 228 287 367 518 1112 1463", "structure_Å": "N1 0.00 0.00 1.31; N2 -1.01 0.24 1.98; H3 -2.06 -0.33 1.43; Ni(s) 0.00 -1.36 0.03; Ni(s) -1.37 0.90 0.02; Ni(s) 1.20 0.83 0.13; Ni(s) -2.55 -1.31 0.04"}}, "run_times": ["a search for a fragment's poses with the learned potential PET-MAD (67 atoms): 125 s on 16 vCPUs (AMD EPYC).", "a search for a step's saddles with the learned potential PET-MAD (67 atoms): 723 s on 16 vCPUs (Intel Xeon).", "rev-vdW-DF2 search for a saddle and its ends in our DFT code, with the learned potential PET-MAD choosing the steps, 2 runs (67 atoms): 687 to 1,471 s each on 16 vCPUs (AMD EPYC, Intel Xeon).", "rev-vdW-DF2 relaxation of a slab in our DFT code (64 atoms): 78 s on 16 vCPUs (AMD EPYC).", "rev-vdW-DF2 single point on a slab in our DFT code, with a search for lower electronic states, 3 runs (64 to 67 atoms): 145 to 258 s each on 16 vCPUs (AMD EPYC, Intel Xeon).", "r²SCAN+rVV10 single point on a slab in our DFT code, with a search for lower electronic states, 2 runs (64 to 67 atoms): 550 to 583 s each on 16 vCPUs (Intel Xeon).", "optB88-vdW single point on a slab in our DFT code, with a search for lower electronic states, 2 runs (64 to 67 atoms): 158 to 199 s each on 16 vCPUs (AMD EPYC).", "RPBE single point on a slab in our DFT code, with a search for lower electronic states, 2 runs (64 to 67 atoms): 146 to 316 s each on 16 vCPUs (AMD EPYC, Intel Xeon).", "searches for saddles and their ends with a learned potential, and not DFT (67 atoms): 20 s on one shared H100.", "rev-vdW-DF2 force constants of an adsorbate by finite differences in our DFT code (67 atoms): 258 s on 16 vCPUs (AMD EPYC)."]}